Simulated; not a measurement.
{"formula": "Ca2In3Ga", "space_group": "Pmm2", "property": "orbital make-up of the electronic states", "method": {"name": "r²SCAN, with Löwdin's projections of the states", "program": "our DFT code", "known_error": "In our tests on 61 crystals, our DFT code and VASP agreed within 0.05 eV on a centre and 1 point on a share nine times in ten, but another choice of orbitals often changes a share by 10 to 60% of itself, and typically moves a centre by 0.1 eV, or by 0.3 for an early metal's d and 0.7 for a metal's p."}, "notes": ["Our DFT code projects the states on free atoms' orbitals, made orthogonal by Löwdin's method, and our own script averages over energy, so counts and shares are approximate.", "A shell's centre is the mean energy of the middle 80% of its filled states, over all its element's atoms, and its marks are the means around their 10% and 90% points. Its count includes its share of the bonds, so a formally empty shell has one too.", "Energies are from the Fermi level, and states are counted down to −17 eV. A shell may have gaps between its marks, so its centre is a mean and needn't be a level. Weight in a distant band can pull a mark far out, and the centre too.", "Densities of states are of both spins, and are converged to about 5%, except beside narrow peaks and in dips. Those at the Fermi level are averaged over about 0.1 eV, so beside a steep edge they take in its tail.", "The rest of the states lies in shells that aren't named, such as most elements' outer s, or in no orbital, as between the atoms. Most metals' empty p shells aren't projected on, so their neighbours' counts and shares take in part of that weight.", "The empty d shell of Ca is projected on for the shares, and not for the counts.", "The d shell of Ca is wide enough to take in part of the neighbours' states, so its weight at the Fermi level can be too high.", "These states are calculated without spin–orbit coupling, which would split In 5p."], "values": {"filled_shells": {"In 5s": {"electrons_per_atom": 1.1, "centre_eV": -6.22, "lower_mark_eV": -8.4, "upper_mark_eV": -2.7}, "In 5p": {"electrons_per_atom": 2.5, "centre_eV": -2.72, "lower_mark_eV": -6.7, "upper_mark_eV": -0.6}, "Ga 4s": {"electrons_per_atom": 1.2, "centre_eV": -6.73, "lower_mark_eV": -8.7, "upper_mark_eV": -2.8}, "Ga 4p": {"electrons_per_atom": 2.6, "centre_eV": -2.67, "lower_mark_eV": -6.5, "upper_mark_eV": -0.6}}, "states_at_the_fermi_level_per_eV_per_atom": 0.42, "mean_states_per_eV_per_atom_in_ranges_from_the_fermi_level": {"−1.5 to 0 eV": 0.38, "−0.3 to 0 eV": 0.43, "0 to 0.3 eV": 0.44, "0 to 1.5 eV": 0.47}, "shares_at_the_fermi_level_percent": {"In 5p": 37, "Ca 3d": 35, "Ga 4p": 15, "In 5s": 5, "Ga 4s": 2, "the rest": 5}, "states_at_the_fermi_level_per_eV_per_atom_of_its_element": {"Ca 3d": 0.44, "In 5s": 0.044, "In 5p": 0.31, "Ga 4s": 0.058, "Ga 4p": 0.37}}, "structure": {"cell": {"a": 3.909, "b": 4.789, "c": 8.298}, "sites": [["Ca", "1a", 0, 0, 0], ["Ca", "1b", 0, 0.5, 0.4836], ["In", "1c", 0.5, 0, 0.3176], ["In", "1c", 0.5, 0, 0.6595], ["In", "1d", 0.5, 0.5, 0.8367], ["Ga", "1d", 0.5, 0.5, 0.1607]], "relaxed_in": "r²SCAN", "starting_structure": "a calculated one from the Alexandria database"}, "ground_state": {"method": "r²SCAN", "program": "our DFT code", "energy_above_hull_meV_per_atom": 108, "magnetic_order": "none"}, "notes_on_the_results": {"notes": ["Within 1.5 eV of the Fermi level the density of states, per eV and atom and averaged over about 0.1 eV, is highest (0.59) at the upper end of that range. Within 1.5 eV of the Fermi level it is lowest (0.32) at −0.65 eV."]}, "run_times": {"this_property": ["Our DFT code, r²SCAN single point with density of states, 2 runs (6 atoms, 360 k-points, 1,904-point k-mesh for the density of states): 34 to 40 s each on 16 vCPUs (Intel Xeon).", "Of these, the runs added for the analysis of the shells (methods run: r²SCAN) used 11 vCPU-minutes.", "Of these, the runs added for the analysis of the Fermi level (methods run: r²SCAN) used 9.1 vCPU-minutes.", "A calculation may also rest on runs that weren't added for it."]}}